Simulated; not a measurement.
{"formula": "Cu7Au3Al4", "space_group": "C2/m", "property": "optical response and colour of a metal", "method": {"name": "r²SCAN", "program": "dft", "known_error": "In our tests on 21 metals, its reflectance near 633 nm missed the measured one by 4 percentage points in the median, but by 19 to 28 in copper, TiN and AuAl₂, and in an earlier test by 38 in VN."}, "notes": ["The spectrum is that of independent particles, without local fields or spin–orbit coupling. The free electrons' damping isn't calculated, but taken as 0.1 eV. The transitions between bands are smeared by 0.1 eV, and their lifetimes, which would smooth peaks and dips, are left out.", "A reflectance is a flat surface's at normal incidence, and the colour is that of its mirror reflection in daylight. They and ε are means over polarisations. The film is free-standing and has that mean ε, and the sunlight is AM1.5G. The sphere is far smaller than the wavelength, and a value for a range is a mean over photon energy. The dip is the lowest clear local minimum from 390 to 750 nm, and its place is only rough.", "r²SCAN puts the filled d bands of Cu and Au too high, so any transitions from them begin too low, in a true metal by some tenths of an eV.", "The lowest plasmon is taken as the first energy at which ε₁ rises through zero with an ε₂ under 2, or under 5 if that zero is sharp. The strongest peak of energy loss can lie far higher. Over 8 eV ε₁ often grazes zero, so the plasmon can be many eV wide, and another zero could have counted. Its energy hasn't been tested against measurement."], "structure": {"cell": {"a": 12.128, "b": 4.02, "c": 9.92, "beta": 126.87}, "sites": [["Cu", "2a", 0, 0, 0], ["Cu", "4i", 0.1837, 0, 0.926], ["Cu", "4i", 0.3402, 0, 0.5077], ["Cu", "4i", 0.4416, 0, 0.085], ["Au", "2c", 0, 0, 0.5], ["Au", "4i", 0.2906, 0, 0.7406], ["Al", "4i", 0.0726, 0, 0.2916], ["Al", "4i", 0.3637, 0, 0.265]], "relaxed_in": "r²SCAN", "starting_structure": "a calculated one from the Alexandria database"}, "values": {"unscreened_plasma_energy_of_free_electrons_eV": 6.97, "least_unscreened_plasma_energy_over_polarisations_eV": 6.44, "polarisation_of_plasmon_and_onset": "in the direction in which the crystal conducts best", "lowest_plasmon_eV": 14.69, "interband_onset_eV": null, "reflectance_percent": {"450 nm": 52, "550 nm": 49, "633 nm": 60, "650 nm": 63}, "permittivity_at_633_nm": {"ε1": -5.9, "ε2": 9.2}, "dip_in_reflectance": {"wavelength_nm": 540, "reflectance_percent": 48}, "interband_ε2": {"0.5 eV": 82, "0.75 eV": 36, "1 eV": 19, "1.25 eV": 13, "1.5 eV": 8.8, "2 eV": 9.0, "3 eV": 13, "5 eV": 5.4}, "plasmonic_quality_−ε1/ε2_at_633_nm": 0.64, "colour_CIELAB": {"L*": 77, "a*": 6, "b*": -1, "C*": 6}, "sunlight_absorbed_by_an_opaque_piece_percent": 28, "daylight_through_a_10_nm_film_percent": 36, "width_of_hyperbolic_range_eV": 0.0, "absorption_of_a_small_sphere_in_water_um2_per_um3": {"400 to 700 nm": 21, "700 to 1350 nm": 3.4}, "mean_interband_ε2_from_800_to_2500_nm": 26}, "ground_state": {"method": "r²SCAN", "program": "dft", "energy_above_hull_meV_per_atom": 73, "magnetic_order": "none"}, "notes_on_the_results": {"notes": ["The free electrons' plasma energy is 6.97 eV (7.7 along b, 6.6 at 16° from a and 6.4 at 53° from c). The plasmon is given for light polarised in the direction in which the crystal conducts best. With the transitions between bands, the lowest plasmon lies at 14.69 eV, where that polarisation's ε₁ rises through zero and ε₂, with the free electrons' part, is 1.3.", "Up to 8 eV, the mean ε₂ of the transitions between bands has a local peak of 14 at 2.7 eV. For light polarised in the direction in which the crystal conducts best, the ε₂ of the transitions between bands is already over 1 at 0.3 eV, the lowest energy that is looked at, so no onset is given. A clear window, in which it stays under 1 just above the plasmon, is looked for only where the plasmon lies under 5 eV.", "At 633 nm, by axis, ε is −8.9 + 7.3i along b, −6.8 + 8.4i along c and −2.0 + 12i perpendicular to the bc plane. Depending on the polarisation, the reflectance runs from 50 to 69%, a contrast of 19 points.", "The absorption of a small sphere of it in water has no strong, clear peak between 0.5 and 5 eV, but rises to 92 μm² per μm³ by 5 eV. The sphere's plasmon needs ε₁ near −3.5 and a small ε₂.", "From 2.26 eV to 2.74 eV, ε₁ is negative for one polarisation and positive for another. But to count as hyperbolic it has to be larger in size than ε₂ in both, and no such range is 0.05 eV wide. Within that stretch it comes nearest at 2.40 eV, where ε is −3.2 + 11i along b and 1.1 + 12i at 15° from c."]}, "run_times": {"this_property": ["r²SCAN single point with independent-particle optics (14 atoms, 375 k-points, 165 bands, k·p interpolation between the k-points): 81 s on 16 vCPUs (AMD EPYC)."]}}